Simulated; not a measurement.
{"title": "Sc dissolved in Ti", "series": ["Guests in Ti, on the host's site", "Sc in elemental metals, on the host's site"], "method": "Plane-wave PAW DFT in our DFT code, in a neutral periodic cell of the ideal crystal, of fixed size, at 0 K, with no zero-point energy or spin–orbit coupling. The learned potential PET-OMat-S 1.0 proposed starting structures, and gives none of the values. r²SCAN relaxed them with quicker settings: a 2×2×2 k-mesh, a smearing of 0.2 eV, coarser grids, larger cores for a host's late metals, and plane waves that fade out around 390 eV. r²SCAN's energies are single points at those structures, on a 6×6×5 mesh (interpolated from a coarser one) with that cutoff at 390 eV and a search for lower electronic and magnetic states, and are extrapolated from a smearing of 0.1 eV to none. PBEsol, RPBE and optB86b-vdW gave single points on the coarse mesh, with spin only where r²SCAN has moments and with those structures stretched to each one's own lattice, and take r²SCAN's correction for the mesh.", "definitions": "A solution energy is that of putting one guest atom in the crystal, and is positive where that costs energy. The guest comes from hexagonal close-packed Sc. A removed host atom joins the host. A relaxation volume is by how much the defect would swell the crystal at a fixed shape (which the bulk modulus also assumes), from the cell's pressure. The strain energy is roughly what that swelling would take off the solution energy, and hasn't been taken off. A route's highest saddle includes the making of any vacancy, and so is its activation energy in equilibrium, along its easiest direction. Routes and sites that aren't listed aren't compared, and may be lower.", "known_errors": "These solution energies haven't been checked against measurements. In metals, solutes' activation energies by vacancies were on average 6% off the measured ones, and their differences 74%. That misses our mark for the differences. In tests, a final mesh 1.6 times as dense moved 9 solution energies by 0.03 eV on average (0.9% of their size, and 0.06 eV at most). Cells of twice the size moved 15 solution energies by 0.05 eV on average (1.4% of their size, and 0.19 eV at most). VASP in our DFT code's place moved 9 solution energies by 0.01 eV on average (0.3% of their size, and 0.03 eV at most).", "doubts": ["Some of these results are doubtful; see the notes after them."], "host": {"name": "Ti", "structure": "hexagonal close-packed", "space_group": "P6_3/mmc (194)", "r²SCAN lattice constants, Å": [2.936, 2.936, 4.639], "r²SCAN bulk modulus, GPa": 117, "supercell": "96 sites, at least 11.74 Å from their images"}, "sites": {"on the Ti site": {"solution energy, eV": {"r²SCAN": 0.25, "PBEsol": 0.25, "RPBE": 0.25, "optB86b-vdW": 0.23}, "agreement": "r²SCAN, PBEsol, RPBE and optB86b-vdW put it from 0.23 to 0.25 eV, a spread of 8% of r²SCAN's value.", "in r²SCAN": {"guest's nearest atoms' distances, Å": {"Ti": [2.93, 2.93, 2.93, 2.93, 2.93, 2.93, 2.98, 2.98, 2.98, 2.98, 2.98, 2.98]}, "guest's moment, μB": 0.0, "relaxation volume, Å³": 5.6, "those distances in the perfect crystal, Å": {"Ti": [2.87, 2.87, 2.87, 2.87, 2.87, 2.87, 2.94, 2.94, 2.94, 2.94, 2.94, 2.94]}, "guest's distance from the site, Å": 0.0, "largest move of a host atom, Å": 0.06, "strain energy of the fixed cell, eV": 0.01, "atoms around the guest (x y z from it, Å)": "Ti -1.52 -0.87 -2.35; Ti 0.00 1.75 -2.35; Ti 1.52 -0.88 -2.35; Ti 0.00 1.75 2.35; Ti -1.51 -0.88 2.35; Ti 1.52 -0.87 2.35; Ti 1.49 -2.58 0.00; Ti 2.98 0.00 0.00; Ti -1.50 -2.58 0.00; Ti 1.48 2.58 0.00; Ti -2.98 0.00 0.00; Ti -1.49 2.58 0.00"}}}, "compared": {"each route's highest saddle over the guest on its lowest site, eV": {"by vacancies": {"r²SCAN": 2.72, "PBEsol": 2.63, "RPBE": 2.55, "optB86b-vdW": 2.6}}}, "notes_on_the_results": {"doubts": ["The route by vacancies has doubts, which its own record lists."]}, "run_times": ["r²SCAN relaxation of the perfect supercell, in our DFT code (96 atoms): 96 s on 16 vCPUs (AMD EPYC).", "r²SCAN single points at the full cutoff, on the fine mesh with a search for lower electronic states, and on the coarse mesh, in our DFT code (96 atoms): 514 s on 16 vCPUs (AMD EPYC).", "single points in PBEsol, RPBE, optB86b-vdW, in our DFT code (96 atoms): 118 s on 8 vCPUs (AMD EPYC).", "relaxations of a reference crystal or molecule in each functional, in our DFT code, 4 runs (2 atoms): 6 to 12 s each on 8 vCPUs (AMD EPYC).", "a search for single sites' forms with the learned potential PET-OMat-S 1.0, which only proposes structures (96 atoms): 39 s on 4 vCPUs (AMD EPYC).", "r²SCAN relaxations of one site, in our DFT code (96 atoms): 230 s on 8 vCPUs (Intel Xeon Platinum 8488C).", "r²SCAN single points at the full cutoff, on the fine mesh with a search for lower electronic states, and on the coarse mesh, in our DFT code (96 atoms): 37 s on one H100.", "single points in PBEsol, RPBE, optB86b-vdW, in our DFT code (96 atoms): 12 s on one H100."]}